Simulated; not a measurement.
{"formula": "VRuGe", "space_group": "P-3m1", "property": "relaxed structure and formation energy", "method": {"name": "r²SCAN", "program": "dft", "known_error": "On magnetic metals in our tests, it missed measured formation enthalpies by 0.08 eV per atom and volumes by 2% on average. Its competing phases and elements may have used any of our builds. Put on one zero, their energies agreed within 0.13 meV per atom in nine of ten, but about one magnetic run in fifty ended in another state."}, "notes": ["A learned potential took the relaxation's first steps, and DFT finished it. No distortion of lower symmetry was looked for, except any that an order of spins or orbitals brings, so the crystal may be unstable against one.", "The hull is built from a list of measured and predicted phases of these elements, in the same method. Most of those were relaxed by a learned potential and then loosely by DFT, which in a few left the potential's cell as it was.", "In our tests the cohesive energies of 22 transition metals missed by 0.4 eV per atom on average, and a compound carries its elements' errors in proportion.", "The states at the Fermi level are averaged over about 0.1 eV.", "A label such as V1 counts that element's sites, in the structure's order.", "The formation energy is relative to bcc V, hcp Ru and diamond Ge.", "Our list of phases has no other structure of this formula, so none was compared.", "r²SCAN can give a metal moments that are too large, or that the real one lacks, and can choose the wrong order.", "r²SCAN's large moments on V made several metals' volumes over 5% too large in our tests."], "structure": {"cell": {"a": 4.286, "c": 5.147}, "sites": [["V", "1a", 0, 0, 0], ["V", "1b", 0, 0, 0.5], ["Ru", "2d", "1/3", "2/3", 0.1902], ["Ge", "2d", "1/3", "2/3", 0.6943]], "relaxed_in": "r²SCAN", "before_relaxation": {"source": "a calculated one from the Alexandria database", "space_group": "C2/m", "cell": {"a": 7.684, "b": 4.243, "c": 5.107, "beta": 94.11}, "sites": [["V", "2a", 0, 0, 0], ["V", "2c", 0, 0, 0.5], ["Ru", "4i", 0.3228, 0, 0.2096], ["Ge", "4i", 0.344, 0, 0.7102]]}}, "values": {"formation_energy_eV_per_atom": -0.347, "energy_above_hull_meV_per_atom": 72, "cohesive_energy_eV_per_atom": 5.3, "band_gap_eV": 0.0, "states_at_fermi_level_per_eV_per_atom": 0.64, "unenhanced_sommerfeld_coefficient_mJ_per_K2_per_mol_of_atoms": 1.51, "density_g_per_cm3": 9.11, "volume_Å3_per_atom": 13.64, "magnetic_order": "ferrimagnetic", "kind_of_order_is_decided_in_this_method": true, "net_moment_μB_per_formula_unit": 0.53, "dimensions_of_bonding": 3, "is_polar": false, "nearest_neighbours_Å": {"Ru–Ge": 2.54, "V–V": 2.57}, "neighbours": {"V1": "2 V at 2.57 Å, 6 Ru at 2.66 Å and 6 Ge at 2.93 Å", "V2": "2 V at 2.57 Å, 6 Ge at 2.67 Å and 6 Ru at 2.94 Å", "Ru": "5 Ge (3 at 2.54, 1 at 2.55 and 1 at 2.59 Å), 6 V (3 at 2.66 and 3 at 2.94 Å) and 3 Ru at 3.16 Å", "Ge": "5 Ru (3 at 2.54, 1 at 2.55 and 1 at 2.59 Å) and 6 V (3 at 2.67 and 3 at 2.93 Å)"}, "shortest_distances_of_other_pairs_Å": {"Ge–Ge": 3.18}, "lowest_mixture_of_other_formulas": [{"formula": "V5RuGe2", "space_group": "P-4m2", "share_of_atoms": 0.381, "formation_energy_eV_per_atom": -0.476, "structure_is_by_analogy": true}, {"formula": "Ru2VGe", "space_group": "Fm-3m", "share_of_atoms": 0.381, "formation_energy_eV_per_atom": -0.42, "structure_is_from": "the Materials Project"}, {"formula": "Ru2Ge3", "space_group": "Pbcn", "share_of_atoms": 0.238, "formation_energy_eV_per_atom": -0.326, "structure_is_from": "the Materials Project"}], "energy_above_that_mixture_meV_per_atom": 72}, "notes_on_the_results": {"notes": ["The crystal's relaxation began in space group C2/m with 6 atoms in the primitive cell, and ended within 0.03 Å of the higher symmetry of space group P-3m1."]}, "run_times": {"relaxation_and_ground_state": ["The learned potential PET-OMat, first guess at the structure, which DFT may not use (6 atoms): 9 s on 4 vCPUs (Intel Xeon).", "r²SCAN single point (6 atoms, 120 k-points, spin-polarised): 15 s on 4 vCPUs (AMD EPYC).", "r²SCAN relaxation, 5 runs: from 13 s (6 atoms, 486 k-points, spin-polarised, 8 steps) to 99 s (24 atoms, 120 k-points, spin-polarised, 7 steps) on 16 vCPUs, summing to 3.2 min.", "r²SCAN single point, 4 runs (6 atoms, light settings): from 9 s (486 k-points, spin-polarised) to 18 s (576 k-points, spin-polarised) on 4 vCPUs, summing to 54 s.", "r²SCAN single point, 7 runs (spin-polarised): from 12 s (12 atoms, 288 k-points, light settings) to 51 s (24 atoms, 270 k-points) on 16 vCPUs, summing to 3.4 min.", "r²SCAN single point with band energies (6 atoms, 1,152 k-points, bands at 684 k-points, spin-polarised): 27 s on 16 vCPUs (Intel Xeon).", "Together these used 2.0 vCPU-hours."]}}